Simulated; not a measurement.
{"material": "amorphous Si₇₄B₂₆ oxide", "nominal_atomic_percent": {"B": 9.06, "O": 65.16, "Si": 25.78}, "how_its_cells_were_made": "The learned potential PET-MAD-S 1.6 cooled 6 melts of about 100 atoms (starting temperature 4500 K) at 120 K/ps, with its pressure corrected to DFT's, to 45% of their starting temperature, and then to 300 K in a few ps. VASP, in r²SCAN+rVV10 without spin, then relaxed each glass's atoms and volume at 0 K. Springs kept the hot anions from pairing. So fast a quench leaves more disorder than a real glass has, and the composition may really crystallise or unmix.", "caution": "Some of these results are doubtful; see the notes after them.", "cell": "Number 3 of 6. One cell's values scatter about the glass's.", "atoms_in_the_cell": {"B": 10, "O": 67, "Si": 26}, "structure": {"method": "A learned potential's quench, last relaxed in r²SCAN+rVV10 by our DFT code.", "cubic_cell_side_angstrom": 11.271, "positions_angstrom": {"B": [[8.6, 2.67, 10.14], [0.19, 10.35, 8.99], [4.26, 8.94, 4.26], [10.36, 3.1, 7.05], [0.54, 10.99, 3.84], [4.23, 7.08, 8.84], [1.68, 4.52, 0.43], [1.39, 3.9, 7.9], [8.72, 3.72, 5.25], [4.15, 7.25, 2.42]], "O": [[0.78, 5.26, 1.13], [1.45, 3.17, 0.32], [1.11, 9.8, 3.48], [0.29, 10.03, 0.63], [10.27, 8.79, 4.7], [0.51, 0.06, 5.15], [1.13, 7.34, 3.9], [2.19, 4.16, 6.82], [0.04, 3.71, 7.83], [2.0, 4.99, 4.38], [11.06, 7.63, 10.88], [4.15, 1.03, 3.25], [9.45, 5.51, 1.04], [1.81, 0.73, 1.12], [3.96, 5.75, 8.79], [3.8, 9.23, 5.51], [7.88, 7.85, 5.01], [2.82, 5.06, 11.13], [8.44, 2.45, 4.73], [2.72, 2.94, 2.5], [8.3, 8.44, 9.16], [9.11, 9.24, 0.32], [0.23, 6.11, 6.02], [10.32, 7.88, 7.54], [8.42, 2.65, 0.17], [5.8, 11.16, 1.5], [6.72, 9.7, 10.81], [0.88, 0.25, 8.98], [1.01, 2.67, 4.97], [3.66, 3.03, 4.95], [5.67, 0.84, 10.29], [3.35, 1.18, 9.15], [6.16, 5.93, 4.02], [4.79, 7.63, 9.97], [8.6, 10.76, 4.44], [4.2, 8.08, 1.35], [2.96, 10.3, 7.7], [8.76, 2.72, 8.93], [1.05, 6.71, 8.65], [4.32, 5.9, 2.24], [8.61, 1.27, 2.43], [1.58, 8.29, 6.61], [3.97, 7.75, 3.68], [10.54, 1.77, 6.71], [2.01, 3.9, 9.09], [4.57, 3.41, 9.7], [5.29, 3.53, 2.98], [2.38, 7.91, 10.75], [4.16, 10.01, 10.96], [3.88, 1.97, 0.4], [6.79, 5.1, 1.56], [5.08, 9.84, 3.62], [10.65, 8.18, 2.18], [1.95, 1.32, 6.93], [7.57, 7.18, 0.13], [3.93, 7.86, 7.75], [10.29, 3.29, 1.99], [0.92, 9.22, 9.15], [8.6, 9.6, 6.73], [10.81, 5.35, 3.46], [10.44, 1.11, 0.53], [8.21, 6.89, 2.75], [9.43, 3.87, 6.4], [10.13, 10.28, 8.74], [6.53, 0.81, 3.92], [8.34, 4.94, 4.67], [11.21, 0.44, 2.86]], "Si": [[0.69, 5.91, 4.46], [3.39, 4.53, 9.67], [10.59, 8.74, 0.69], [2.23, 3.69, 5.3], [7.99, 6.17, 1.32], [1.05, 7.8, 9.87], [0.48, 7.23, 7.18], [5.59, 10.76, 11.22], [3.88, 8.41, 11.08], [7.9, 8.62, 10.72], [8.78, 9.26, 5.16], [10.66, 4.87, 1.91], [3.06, 8.9, 6.89], [9.44, 2.09, 1.34], [7.71, 6.4, 4.22], [9.32, 9.03, 8.06], [0.3, 0.23, 1.27], [5.4, 0.03, 3.06], [4.41, 1.85, 10.15], [8.12, 1.02, 3.97], [0.65, 1.43, 5.96], [5.63, 5.09, 2.72], [0.13, 8.53, 3.57], [2.32, 0.41, 8.22], [2.46, 2.19, 1.1], [4.02, 2.63, 3.43]]}}, "density": {"method": "The volume that VASP's r²SCAN+rVV10 gave after the learned potential's quench.", "known_error": "It was 4% from the measured density (root mean square) in 45 oxide glasses and dense films.", "g_per_cm3": 2.22}, "thermal_conductivity": {"method": "Calculated by the harmonic theory of Allen and Feldman, in r²SCAN+rVV10 without spin, by our plane-wave PAW DFT code. That relaxed the cell's atoms again at its volume, to 0.003 eV/Å, and found its force constants by perturbation theory, at 500 eV and Γ. They were interpolated to 4×4×4 wavevectors, with the long-ranged forces of the Born charges. A mode's diffusivity sums its couplings to the others by the heat flux, and we gave that sum's delta function a Gaussian's standard deviation of 1.6 meV, which is four spacings of the lower half of the modes. The modes have Bose–Einstein statistics, and the structure is frozen at every temperature. Anharmonicity, the long free paths of sound waves, any electrons' heat and a film's interfaces are left out.", "known_error": "It usually reads low, and it failed its check on films. For about 55 bulk oxide glasses at room temperature, it gave a median 0.8 of the measured value, and 0.65 to 1.1 for eight in ten. About a quarter of those were measured as diffusivities, which we multiplied by our own heat capacities. For 19 oxide and nitride films the median was 0.8 too, but that range was 0.5 to 1.6, and it predicted the changes between one laboratory's films no better than assuming none. In–Zn and In–Ga–Zn oxides read 0.45 to 0.75, and no oxide of Hf or Zr could be checked. Other temperatures are nearly unchecked, and the cold values can be much lower still, as Si₃N₄'s was at 100 K.", "at_300_k_w_per_m_k": 0.854, "along_x_y_and_z_at_300_k_w_per_m_k": [0.707, 0.983, 0.872], "by_temperature_w_per_m_k": {"100 K": 0.423, "150 K": 0.588, "200 K": 0.704, "250 K": 0.789, "300 K": 0.854, "400 K": 0.945, "500 K": 1.0, "600 K": 1.04}}, "dielectric_response": {"method": "Perturbation theory in r²SCAN+rVV10 by our DFT code, on a shifted 2×2×2 mesh, with the ions' part from the harmonic modes at Γ. One soft mode can dominate that part in a cell.", "known_error": "These weren't themselves checked against measurements. In 356 oxide cells both constants were a median 2% above those of a method in VASP, whose static constant erred by about 25% against measured oxides. That one was 1.6 to 1.8 times too high for five of nine films with much La or Zr, and only 0.4 to 0.6 of the four highest measured constants, those of Nb₂O₅, SrTa₂O₆, LaLuO₃ and a bismuth borate.", "electronic_dielectric_constant": 2.19, "static_dielectric_constant": 3.9, "mean_born_charges_e": {"B": 2.21, "O": -1.58, "Si": 3.23}}, "notes_on_the_results": {"caution": ["In this cell, as last relaxed in r²SCAN+rVV10 by our DFT code, boron has only two neighbours within 2 Å at 1 of 10 sites. The learned potential's fast quench often leaves such atoms, which a real glass needn't have. In r²SCAN+rVV10, cells with them typically have a harmonic mode at 1,800 to 2,100 cm⁻¹, which cells without them lack."]}, "run_times": ["r²SCAN+rVV10 relaxation, perturbation theory with a field and Allen–Feldman sums in our DFT code (103 atoms): 445 s on 16 vCPUs (AMD EPYC)."]}